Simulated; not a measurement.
{"formula": "Cs2NaAmBr6", "space_group": "Fm-3m", "property": "band gap", "method": {"name": "HSE06, without phonons or spin–orbit coupling", "program": "our DFT code", "known_error": "We have no test on such magnets, and in our tests on four magnetic dioxides of actinides HSE06 missed the measured gap by 0.3 eV on average."}, "notes": ["The least direct gap is taken within one spin.", "With americium this gap may depend on the code: in our one test, of its diiodide, VASP's was 0.4 eV narrower than our DFT code's.", "Spin–orbit coupling, which is left out, splits a partly filled f shell, and may change this gap markedly.", "The remaining notes are on the crystal's structure and ground state.", "Nearly all the compounds of Am from which the hull is built are copies of like elements' compounds, so a missing competing phase is likelier than usual.", "A partly filled 5f shell has several states in r²SCAN, and a calculation can end in one that is up to 0.1 eV per atom above the lowest, with another gap and another ranking of the magnetic orders. In our tests against measurement, r²SCAN bound trivalent americium too weakly, by about 0.8 eV for each Am atom, and tetravalent by 0.4. So it can make americium divalent where it really isn't.", "The ground state's moments on americium are the spins alone, without the orbital moments that spin–orbit coupling brings. In trivalent americium, the usual kind, the orbital moment cancels the spin, so americium may really have no moment.", "r²SCAN puts the filled 5f levels of americium too high and the empty ones too low, so the real gap may be much wider than r²SCAN's, as it was by 1.5 to 2 eV in our tests of three dioxides.", "r²SCAN+rVV10 can choose the wrong magnetic order, or give one to a crystal that really has none."], "caution": "The crystal's structure or ground state is in some doubt; see the notes after the results.", "structure": {"cell": {"a": 11.331}, "sites": [["Cs", "8c", 0.25, 0.25, 0.25], ["Na", "4a", 0, 0, 0], ["Am", "4b", 0.5, 0.5, 0.5], ["Br", "24e", 0.2501, 0, 0]], "relaxed_in": "r²SCAN+rVV10", "starting_structure": "a guess, made by putting other elements into another crystal's structure, with its cell estimated from like compounds, by learned potentials and a fit to DFT's volumes"}, "values": {"band_gap_eV": 2.53, "gap_type": "indirect", "valence_top_at": "Γ", "conduction_bottom_at": "L", "least_direct_gap_eV": 2.62, "least_direct_gap_at": "L", "band_gap_with_spin_orbit_eV": null}, "ground_state": {"method": "r²SCAN+rVV10", "program": "our DFT code", "energy_above_hull_meV_per_atom": 3, "band_gap_eV": 0.47, "band_gap_with_spin_orbit_eV": 0.37, "magnetic_order": "ferromagnetic", "kind_of_order_is_decided_in_this_method": false}, "notes_on_the_results": {"notes": ["Both edges belong to the majority spin.", "HSE06 with spin–orbit coupling isn't set up here for magnets. The change that the coupling makes in r²SCAN+rVV10 would leave a gap of 2.43 eV, but what it does to this partly filled shell there needn't hold in HSE06.", "The remaining notes are on the crystal's structure and ground state.", "The magnetic order is undecided, since the lowest states are too close to rank with confidence.", "A distortion to a lower symmetry strains the crystal by up to 1.1% and shifts atoms by up to 0.02 Å, which is averaged out in the structure that is given."]}, "run_times": {"this_property": ["Our DFT code, HSE06 single point with band energies, 2 runs (10 atoms, 3×3×3 k-mesh, bands at 3 k-points, spin-polarised): 2.3 to 3.0 min each on 16 vCPUs (Intel Xeon).", "Our DFT code, PBEsol+U single point, 2 runs (10 atoms, 2×2×2 k-mesh, spin-polarised): 8 to 9 s each on 4 vCPUs (Intel Xeon).", "Our DFT code, PBEsol+U search for the lowest filling of the orbitals (10 atoms, 2×2×2 k-mesh, spin-polarised, light settings): 67 s on 4 vCPUs (Intel Xeon).", "Together these used 91 vCPU-minutes."]}}